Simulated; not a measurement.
{"subject": "Segregation of C as an interstitial to the coincidence interface of Al3Sc(111) with N-terminated WC-type TaN(0001)", "series": ["Guests as interstitials at the coincidence interface of Al3Sc(111) with N-terminated WC-type TaN(0001), in which the guest changes", "C as an interstitial at the interfaces of Al3Sc (L12), in which the other material or the faces that meet changes"], "method": "Plane-wave PAW r²SCAN, at a cutoff of 510 eV, with no spin–orbit coupling, zero-point energy or entropy. The periodic cell has 156 sites and one guest for every 0.87 nm² of the interface, 10.0 Å from its images. Its size is fixed, and its second interface, whose atoms are held, is 13.1 Å away across the Al3Sc. The learned potential PET-MAD proposed forms at the interface from 57 starts, and from more in a second search. r²SCAN relaxed 7 of those forms, mostly the likeliest to be lowest. The perfect crystal, in a cell of 108 sites, was searched likewise. One of the forms at the interface came instead from our search for this guest's hops. Throughout, the perfect crystal included, the guest is an added atom. It may prefer another sort of site, which isn't compared here. A guest beside a vacancy wasn't tried, and a large one may lie lower there. Nor was it tried on the sites of the TaN or inside that, where it may lie lower. Relaxations ran to 0.015 eV/Å, looser than the program's default, on 4 k-points with a Gaussian smearing of 0.25 eV. Each energy is a single point on 28 k-points, at a smearing of 0.15 eV, with a search for lower electronic states, extrapolated to no smearing. In those the program solves a few k-points and interpolates to the rest, which isn't its default, and the search's trials take a coarser mesh. The other cells' meshes are about as dense. The other methods are such single points on r²SCAN's lowest structures, scaled to their own volume of Al3Sc: PBEsol (480 eV, lengths × 0.9961) and RPBE (480 eV, lengths × 1.0128). Neighbours are an element's atoms up to 1.25 times as far as its nearest. A Bader charge is left out where the program warned that the basins are ill-defined. A segregation energy is a form's energy less that of the guest's lowest form in the perfect crystal, so a negative one means that the interface binds it. Whether the guest would dissolve or precipitate isn't tested.", "known_errors": "In our tests on 6 cases at interfaces, twice the area moved the lowest segregation energy by 0.04 eV on average (8% of the mean size, and at most 0.11 eV), and the change in the work of separation by 0.07 eV on average (8% of the mean size, and at most 0.18 eV). Harder searches on other potentials found a form over 0.05 eV lower, in the bulk or at the interface, in none of 20 random cases, and on the faces in 4 of 20. None of those tests had a compound wire or SiO2. An added guest in a conducting compound has many forms. ", "lab_check": "Too few measurements could be compared to pass or fail our segregation energies at interfaces. Against the only one, a loosely measured enthalpy at Al's interface with Al₂O₃, r²SCAN bound the guest too weakly, by 57% of the measured size.", "clean_interface": {"method": "r²SCAN", "surface_cells_of_wire_and_partner": [1, 4], "angle_between_their_shortest_lattice_vectors_deg": 0.0, "wire_strain_percent": 0, "partner_principal_strains_percent": [-1.6, -1.6], "wire_thickness_A": 13.1, "partner_thickness_A": 9.9, "wire_atoms_in_a_full_layer": 12, "wire_atoms_added_at_the_interface": 0, "wires_outer_layers": [{"atoms": 12, "spacing_from_the_partners_first_layer_A": 1.2}], "pairs_across_the_interface": {"Al-N": {"shortest_A": 2.01, "within_2.3_A": {"pairs_per_nm2": 31.1, "mean_A": 2.02}}, "Al-Ta": {"shortest_A": 3.06, "within_3.49_A": {"pairs_per_nm2": 31.1, "mean_A": 3.08}}, "Sc-N": {"shortest_A": 2.17, "within_2.89_A": {"pairs_per_nm2": 10.4, "mean_A": 2.17}}, "Sc-Ta": {"shortest_A": 3.2, "within_4.08_A": {"pairs_per_nm2": 10.4, "mean_A": 3.2}}}, "work_of_separation_J_m2": 5.52, "work_of_parting_one_layer_within_the_wire_J_m2": 2.63, "found_by": "learned potentials' searches over translations and the number of the wire's formula units, with the lowest forms relaxed in r²SCAN. The orientation and termination were chosen, and the interface was kept sharp."}, "in_the_perfect_crystal": [{"form": "interstitial", "r²SCAN": {"nearest_site_of_the_clean_cell_A": 2.04, "guest_to_neighbours_A": {"Al": [2.03, 2.03, 2.03, 2.03], "Sc": [2.17, 2.17]}, "guest_Voronoi_volume_A3": 8.9, "largest_move_of_the_host_A": 0.13, "guest_Bader_charge_e": -3.26}}], "at_the_interface": [{"form": "interstitial, 4.2 Å from the plane", "such_places_per_nm2": 10.37, "r²SCAN": {"nearest_site_of_the_clean_cell_A": 2.03, "guest_to_neighbours_A": {"Al": [2.03, 2.03, 2.03, 2.03], "Sc": [2.16, 2.17]}, "guest_Voronoi_volume_A3": 8.9, "largest_move_of_the_host_A": 0.14, "segregation_energy_eV": -0.09}}, {"form": "interstitial, 1.9 Å from the plane", "such_places_per_nm2": 10.37, "r²SCAN": {"nearest_site_of_the_clean_cell_A": 1.92, "guest_to_neighbours_A": {"Al": [2.02, 2.02, 2.07, 2.07], "Sc": [2.14, 2.16], "N": [2.59]}, "guest_Voronoi_volume_A3": 9.0, "largest_move_of_the_host_A": 0.22, "guest_Bader_charge_e": -3.22, "segregation_energy_eV": 0.23}}, {"form": "interstitial, 1.8 Å from the plane", "such_places_per_nm2": 20.74, "r²SCAN": {"nearest_site_of_the_clean_cell_A": 1.32, "guest_to_neighbours_A": {"Al": [1.86, 1.88, 2.15, 2.15], "Sc": [2.28, 2.56]}, "guest_Voronoi_volume_A3": 9.7, "largest_move_of_the_host_A": 0.58, "segregation_energy_eV": 0.72}}, {"form": "interstitial, 3.1 Å from the plane", "such_places_per_nm2": 10.37, "r²SCAN": {"nearest_site_of_the_clean_cell_A": 1.46, "guest_to_neighbours_A": {"Al": [1.89, 1.89, 2.09, 2.19], "Sc": [2.36, 2.37]}, "guest_Voronoi_volume_A3": 9.7, "largest_move_of_the_host_A": 0.44, "segregation_energy_eV": 1.12}}, {"form": "interstitial, 4.1 Å from the plane", "such_places_per_nm2": 20.74, "r²SCAN": {"nearest_site_of_the_clean_cell_A": 1.42, "guest_to_neighbours_A": {"Al": [1.9, 1.91, 2.09, 2.13], "Sc": [2.36, 2.54]}, "guest_Voronoi_volume_A3": 9.9, "largest_move_of_the_host_A": 0.5, "segregation_energy_eV": 1.42}}], "lowest_form": {"segregation_energy_eV": {"r²SCAN": -0.09, "PBEsol": -0.08, "RPBE": -0.08}, "agreement": "The methods agree on the sign. In r²SCAN, PBEsol and RPBE the interface binds the guest. They span 0.01 eV, or 11% of the largest."}, "cohesion": {"method": "The cell is parted between its two materials by 13 Å of vacuum, with a dipole correction, and relaxed. The change in the work of separation is the guest's energy on the faces less that in its lowest form at the interface (Rice and Wang's measure), so a positive one strengthens it and a negative one embrittles it. This is ideal brittle parting, with no plasticity, and it matters only as far as the guest gathers there. r²SCAN relaxed 5 of the potential's forms on the faces. The two materials stay joined at the cell's second interface.", "lab_check": "This sort missed its lab check, of the sign of a guest's effect on adhesion. With the guest in the lowest form that counted on either face, r²SCAN (in some cases r²SCAN+rVV10) had the right sign in 12 of 13 cases where it lowers a measured adhesion, and in 6 of 11 where it raises one (3 of 11 before we found values on oxides' faces unsound, and stopped counting them). With the guest kept on the wire's face those were 9 of 13 and 9 of 11. Most of the measurements are loose, and a bare face can be far more reactive than a real one.", "doubts": ["Some of these results are doubtful; see the notes after them."], "with_the_guest_on_the_face_of_the_wire": {"form": "added, 1.2 Å beneath the outermost plane of the face of Al3Sc", "r²SCAN": {"guest_to_neighbours_A": {"Al": [2.05, 2.05, 2.06, 2.07], "Sc": [2.13, 2.21]}, "guest_Voronoi_volume_A3": 9.2, "largest_move_of_the_host_A": 0.18, "guest_Bader_charge_e": -3.22, "change_in_work_function_eV": -0.08, "segregation_energy_eV": -0.68}, "change_in_work_of_separation_eV_per_guest": {"r²SCAN": -0.59, "PBEsol": -0.57, "RPBE": -0.5}, "at_this_coverage": {"r²SCAN": {"J_m2": -0.11, "percent_of_the_clean_work": -2.0}}, "agreement": "The methods agree on the sign. In r²SCAN, PBEsol and RPBE it lowers the work of separation of the interface. They span 0.09 eV, or 15% of the largest."}, "with_the_guest_on_the_face_of_the_other_material": {"form": "added, 0.5 Å beyond the outermost plane of the face of TaN", "r²SCAN": {"guest_to_neighbours_A": {"N": [1.39, 1.39, 1.39]}, "largest_move_of_the_host_A": 0.37, "guest_Bader_charge_e": 1.21, "change_in_work_function_eV": -0.2, "segregation_energy_eV": -0.06}, "change_in_work_of_separation_eV_per_guest": {"r²SCAN": 0.03, "PBEsol": -0.27, "RPBE": 0.18}, "at_this_coverage": {"r²SCAN": {"J_m2": 0.01, "percent_of_the_clean_work": 0.1}}, "agreement": "The methods disagree on the sign. In PBEsol it lowers the work of this parting, which isn't the easiest. In RPBE it raises the work of this parting, which isn't the easiest. In r²SCAN the value is within 0.05 eV of zero. They span 0.45 eV, or 167% of the largest."}, "notes_on_the_results": {"doubts": ["The clean Al3Sc parts more easily within itself, so this isn't where the joint would break, and its own atoms may also gain by staying on the other face.", "So its faces are metastable, and the value of a guest that disturbs them is unsure by up to about 1.4 eV."]}}, "structure": {"about": "The lowest form at the interface, relaxed in r²SCAN, in Å, from the guest outwards. The interface is normal to z.", "cell": [[8.669, 5.005, 0.0], [-8.669, 5.005, 0.0], [-2.89, 1.668, 22.965]], "atoms": "C 0.00 0.00 0.00; Al 1.43 -0.81 1.19; Al -1.43 -0.81 1.19; Al 1.43 0.81 -1.20; Al -1.43 0.81 -1.20; Sc 0.00 1.78 1.22; Sc 0.00 -1.79 -1.24; Al 0.00 3.35 -1.22; Al 0.00 -3.37 1.20; Al 2.92 1.71 1.22; Al 0.00 -0.02 -3.60; Al -2.92 1.71 1.22; Al 2.92 -1.72 -1.23; Al -2.92 -1.72 -1.23; Al 0.00 0.06 3.61; Sc -2.88 0.01 3.43; Sc 2.88 0.01 3.43; Sc 2.88 3.31 -1.15; Sc -2.88 -3.31 1.16; Al 4.32 0.81 -1.18; Al -4.32 0.81 -1.18; Al 4.33 -0.81 1.17; Al -4.34 -0.81 1.17; Al -1.42 2.48 -3.56; Al 1.42 2.48 -3.57; Sc 2.88 -0.03 -3.55; Sc -2.88 -0.03 -3.55; Al 1.41 2.49 3.62; Al -1.42 2.49 3.62; Al -1.48 4.20 1.20; Al 1.47 -4.21 -1.22; Al -1.48 -2.52 3.59; Al 1.48 -2.52 3.60; Al 1.47 -2.55 -3.60; Al -1.48 -2.55 -3.60; N 0.00 -1.67 4.68; N -1.42 0.86 4.79; N 1.42 0.86 4.79; N 0.00 3.31 4.80; N 2.89 -1.70 4.78; N -2.89 -1.70 4.78; Sc 0.00 4.99 3.45; Al 4.32 2.47 -3.56; Al -4.29 -2.52 3.59; Al 1.47 -0.84 -5.90; Sc 5.79 -1.69 -1.15; Al -1.48 -0.84 -5.90; Sc -5.79 1.69 1.16; Al 4.35 -2.53 -3.56; Al -4.38 2.48 3.59; Sc 0.00 1.65 -6.01; Ta 1.45 -0.83 6.18; Ta -1.45 -0.83 6.18; Ta 0.00 1.67 6.20; N -2.89 3.34 4.69; N -1.48 -4.15 4.79; N 4.36 0.86 4.78; N -4.37 0.86 4.78; Al 2.88 1.62 -5.90; Al -2.89 1.62 -5.90; Al 5.77 -0.02 -3.56; Al -5.77 -0.02 -3.56; Al -5.78 0.06 3.60; Al 5.78 0.06 3.60; Al 0.00 -3.39 -5.92; Ta 0.00 -3.34 6.18; Ta 2.89 1.67 6.18; Ta -2.89 1.67 6.18; Al -7.19 -0.80 1.20; Al 7.19 0.79 -1.22; Al 4.32 -0.84 -5.89; Al -4.32 -0.84 -5.89; Al 1.42 4.17 -5.89; Sc 2.90 -3.35 -6.01; Ta 4.33 -0.83 6.18; Ta -4.33 -0.83 6.18; Ta -1.44 4.18 6.18; Ta -2.89 -3.33 6.20; N -5.78 -1.66 4.69; N 0.00 -1.67 7.63; N 1.45 0.83 7.64; N -1.45 0.83 7.64; N 2.89 -1.66 7.64; N -2.89 -1.66 7.64; N 0.00 3.34 7.64; Sc 0.00 -1.67 -8.17; Sc 5.77 1.65 -6.01; Al 1.42 0.85 -8.41; Al -1.42 0.85 -8.41; Ta -5.78 1.67 6.20; N -7.19 0.85 4.79; N -2.89 3.34 7.63; N 4.33 0.83 7.64; N -4.33 0.83 7.64; N -1.44 -4.17 7.64; Al 0.00 3.30 -8.41; Al 2.89 -1.70 -8.41; Al -2.89 -1.70 -8.41; Ta 1.44 -0.83 9.08; Ta -1.45 -0.83 9.08; Ta 0.00 1.67 9.09; Sc 2.89 3.33 -8.17; Sc 8.67 -0.01 -3.56; Al 7.24 -0.84 -5.89; Al 1.47 -4.16 -8.41; Al 4.36 0.85 -8.41; Al -4.36 0.85 -8.41; Ta -7.23 -0.83 6.18; Ta 0.00 -3.34 9.08; Ta 2.89 1.67 9.08; Ta -2.89 1.67 9.08; N 1.49 -0.81 -9.55; N -1.49 -0.81 -9.55; N -5.78 -1.67 7.63; N 0.00 1.67 -9.62; Ta 4.33 -0.83 9.08; Ta -4.34 -0.83 9.08; Ta 1.44 4.17 9.08; Ta -1.45 4.17 9.08; N 2.89 1.62 -9.55; N -2.89 1.62 -9.55; N 0.00 -3.39 -9.55; Sc 5.78 -1.67 -8.17; N 4.29 -0.81 -9.55; N -4.29 -0.81 -9.55; N 1.40 4.19 -9.55; N -7.23 0.83 7.64; N 2.89 -3.34 -9.62; N 0.00 -1.67 10.52; N 1.45 0.83 10.53; N -1.45 0.83 10.53; Ta 5.78 1.67 9.08; Ta -5.78 1.67 9.08; Ta 0.00 -0.01 -10.99; N 2.89 -1.67 10.53; N -2.89 -1.67 10.53; N 0.00 3.34 10.53; Al 7.19 0.85 -8.41; N 5.78 1.67 -9.62; Ta 1.44 -2.50 -10.99; Ta -1.44 -2.50 -10.99; Ta 1.45 2.50 -10.99; Ta -1.45 2.50 -10.99; Ta 2.89 0.00 -10.99; Ta -2.89 0.00 -10.99; N 2.89 3.34 10.52; N -2.89 3.34 10.52; N 4.33 0.83 10.53; N -4.33 0.83 10.53; N 7.27 -0.81 -9.55; Ta 4.33 2.50 -10.99; Ta 4.34 -2.50 -10.99; Ta 5.78 -0.01 -10.99; Ta -5.78 -0.01 -10.99; N 7.23 0.83 10.53; N -7.23 0.83 10.53; Ta 8.67 0.00 -10.99"}, "run_times": ["relaxations with the learned potential PET-MAD, which propose the guest's sites, 4 runs (108 to 156 atoms): 140 to 359 s each on 16 vCPUs (AMD EPYC, Intel Xeon).", "r²SCAN relaxation, 21 runs (108 to 157 atoms): 79 to 655 s each on 8 vCPUs (AMD EPYC, Intel Xeon).", "r²SCAN single point, with a search for lower electronic states, in the DFT code, 2 runs (108 to 109 atoms): 355 to 360 s each on 8 vCPUs (AMD EPYC).", "PBEsol stresses of the perfect crystal, for its lattice, in the DFT code (4 atoms): 5 s on 16 vCPUs (AMD EPYC).", "PBEsol single point, with a search for lower electronic states, in the DFT code, 2 runs (108 to 109 atoms): 137 to 146 s each on 8 vCPUs (AMD EPYC).", "RPBE stresses of the perfect crystal, for its lattice, in the DFT code (4 atoms): 5 s on 16 vCPUs (AMD EPYC).", "RPBE single point, with a search for lower electronic states, in the DFT code, 2 runs (108 to 109 atoms): 147 to 166 s each on 8 vCPUs (AMD EPYC).", "r²SCAN single point, with a search for lower electronic states, in the DFT code, 5 runs (156 to 157 atoms): 593 to 1,245 s each on 16 vCPUs (AMD EPYC, Intel Xeon).", "r²SCAN single point, with a search for lower electronic states, in the DFT code, 3 runs (157 atoms): 49 to 204 s each on one H100.", "PBEsol single point, with a search for lower electronic states, in the DFT code, 3 runs (157 atoms): 26 to 54 s each on one H100.", "PBEsol single point, with a search for lower electronic states, in the DFT code, 3 runs (156 to 157 atoms): 28 to 46 s each on one H200.", "RPBE single point, with a search for lower electronic states, in the DFT code, 3 runs (157 atoms): 26 to 134 s each on one H100.", "RPBE single point, with a search for lower electronic states, in the DFT code, 3 runs (156 to 157 atoms): 23 to 92 s each on one H200.", "r²SCAN single point, with a search for lower electronic states, in the DFT code, 2 runs (156 to 157 atoms): 75 to 187 s each on one H200."]}